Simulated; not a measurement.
{"defect": "interstitial C", "place": "1.3 Å into the amorphous SiO₂ from interface 2, 4H-SiC(11-20) under SiO₂", "stack": "SiO₂ on 4H-SiC(11-20)", "series": ["interstitial C in a stack of SiO₂ on 4H-SiC(11-20), by its depth at interface 2, 4H-SiC(11-20) under SiO₂"], "model": "The clean cell has 247 atoms and is 10.7 × 10.1 Å in the plane. It repeats 15 Å of 4H-SiC and 11 Å of amorphous SiO₂, with no vacuum. In the plane the 4H-SiC has r²SCAN's lattice constant (a = 3.078 Å). The film is one small, fully bonded network of about 2.2 g/cm³, which stands in for the glass. Interface 1 has seven Si–O, four C–Si and three C–O bonds to the film. Interface 2 has seven Si–O, five C–Si and two C–O bonds to the film. The cell is one of 48 networks that were annealed by switching bonds under a model of springs, with four H atoms on chosen sorts of site. The learned potential PET-MAD relaxed the lowest, and r²SCAN chose among eight for a low energy, a clean gap, a small field in the channel and a usual density. The cell was aged until 47 anneals and pushes with PET-MAD proposed nothing that r²SCAN put 0.01 eV lower. r²SCAN then relaxed its atoms and its period. A real interface has many local structures, and this is only one.", "method": "Plane-wave PAW DFT in our DFT code, with waves that fade out about a cutoff of 510 eV and end at 561, the one k-point (¼, ¼, ¼) and 0.01 eV of Gaussian smearing. The meta-GGA r²SCAN and the screened hybrid HSE06 each relaxed all the atoms, at a fixed lattice. The learned potential PET-MAD, which knows no charge, relaxed 114 starts near this site and proposed 28 forms. Rough neutral single points, and then the relaxed states' orbitals, suggested which charges could be stable with the Fermi level between about -1.6 and 4.7 eV on HSE06's scale below. No charge past ±4 was tried, nor past ±2 in a cell that differs from the clean one only by an O atom or an added H. r²SCAN relaxed the likeliest forms, and some that were built by rule, with the charge +2, +1, 0, −1 or −2. In each charge that it held, it also relaxed any new form among the lowest two that another learned potential found from those forms and 32 or more distortions. That search had two rounds, whose starts and forms are counted together, repeats included. The second had more and other distortions, and handed up to twice as many forms to r²SCAN. HSE06 relaxed the lowest of them and further starts, with the charge +2, +1, 0, −1 or −2. Each charge's lowest state was then solved again, in every functional, with a free spin and a search for lower electronic states. A charge counts only if it stays at the defect. Its periodic images are removed by this study's own solution of Komsa and Pasquarello's model, with a Gaussian charge and a fitted dipole between layers of calculated permittivity, lined up at the far atoms. As a check, HSE06 relaxed each state again in a cell of twice the area, without that search. A layer's band edges are calculated apart, in the same functional on a k-mesh, and lined up by the potential at its inner atoms. They are the bulk material's, and lack a thin layer's confinement, though a monolayer's are those of the lone sheet. A crystal's have r²SCAN's shift from spin–orbit coupling, which nothing else has, and a glass's lie in the tails of its bands. No energy has vibrations or temperature.", "known_errors": "Against 10 measured levels of dangling bonds at Si and SiC under SiO₂, HSE06 was 0.58 eV off on average (28% of the gap). That failed our check, as it did no better between like cases than predicting no change. On Si its +1/0 levels were on average 0.31 eV too low (28%), and its 0/−1 levels 0.13 eV too high (12%). On SiC those of a C adatom over a second-layer C, which may not be the measured centre, were 2.01 eV too high (62%). On the hollow site, which was tried afterwards, its +1/0 level was 0.43 eV too low (13%), and its 0/−1 level 0.92 eV too high (28%). Against 46 measured levels of main-group defects in bulk crystals, placed in the middle of such stacks' channels, HSE06 gave a value for 43, and was 0.13 eV off on average (7% of the gap). That missed our marks, but beat predicting no change between like cases. Against 24 measured levels of transition metals placed likewise, HSE06 was 0.18 eV off on average (13% of the gap). That passed our check. Against 9 measured levels in insulators, which are less surely assigned, HSE06 gave a value for 7, and was 0.54 eV off on average (8% of the insulator's calculated gap), mostly too low. That missed our marks, but beat predicting no change between like cases. Against 36 measured valence offsets at insulators, HSE06 was 0.73 eV off on average (36% of their size), mostly too low. That missed our marks, but beat predicting no change between like cases. HSE06's isotropic hyperfine couplings were a median of 22% from 9 measured ones. That missed our marks, but beat predicting no change between like cases. A 4×4 k-mesh moved r²SCAN's formation energies of seven defects by up to 0.03 eV (about 1%) in a stack on Si that is 12 Å wide, and a Si vacancy's by 0.18 eV (about 5%) in one of 11 Å. The search for forms had one round unless the method says two, and it can miss a lower one, above all in a glass. After one round, a harder search put some charge over 0.1 eV lower in r²SCAN in 18 of 70 random defects, by 0.55 eV on average (19% of those formation energies) and up to 1.3. After two, a third round did so in 8 of 50 others, by 0.47 eV on average (23% of those formation energies) and up to 1.0. A state with fewer than two unpaired electrons had our DFT code's light search for lower electronic states, and its standard one lowered none of 180 such states. In 139 defects, VASP's r²SCAN levels on the same structures differed by 0.02 eV on average (0.8% of the first layer's HSE06 gap).", "notes": ["In HSE06 these atoms have left their sites in the clean stack, by up to 1.8 Å: in charge −1 and −2, O222. The energies and levels of such a charge include that rearrangement.", "In HSE06's charge +2, +1 and 0 one of the stack's own H atoms has left its bond (Si9–H164), which makes another defect. Its energy and levels include that reaction.", "In HSE06's charge +2 and +1 the added atom has pushed one of the stack's own over 2 Å away. The place given is the added atom's, and the trap may lie several Å from it.", "The defect may have further levels in its own layer's wider gap, since a charge whose orbital lies in the bands of 4H-SiC can't be kept on it here.", "At a level outside the gap of 4H-SiC, one of the two charges would in time give its carrier to those bands. It stays at the defect here, since this thin cell's gap is wider or its own atoms hold it."], "conventions": "Edges, levels and orbitals count from each functional's own valence edge of 4H-SiC, where that layer comes nearest to the defect. A formation energy has the Fermi level there, and exchanges atoms with graphite. A solid element has its r²SCAN structure, a dense k-mesh, and no spin unless it's Cr, Mn, Fe, Co or Ni. Atoms keep their numbers in the clean stack. The near atoms' places count from the defect's centre, with z across the layers. Each is at its periodic image nearest that, so a bond may cross the cell's edge. An IAO charge is an atom's charge in our DFT code's intrinsic atomic orbitals. A distortion includes any shift of whole layers against each other, which so small a cell can exaggerate.", "band_edges_eV": {"HSE06": {"4H-SiC": {"valence": 0.0, "conduction": 3.13}, "amorphous SiO₂": {"valence": -2.14, "conduction": 5.34}}, "HISS": {"4H-SiC": {"valence": 0.0, "conduction": 3.67}, "amorphous SiO₂": {"valence": -2.46, "conduction": 6.08}}, "TASK": {"4H-SiC": {"valence": 0.0, "conduction": 2.96}, "amorphous SiO₂": {"valence": -1.95, "conduction": 6.54}}, "r²SCAN": {"4H-SiC": {"valence": 0.0, "conduction": 2.6}, "amorphous SiO₂": {"valence": -1.72, "conduction": 4.65}}, "G₀W₀ from HSE06, in the bulk crystal, on HSE06's scale, with no like correction to the defect's levels": {"known_error": "G₀W₀'s edges aren't shown to be better than the hybrids'. It has no vertex terms or vibrations, its gap of Si is 1.41 eV, or 26% over the 1.12 measured at room temperature, and a start from r²SCAN made seven crystals' gaps 6 to 15% narrower.", "4H-SiC": {"valence": -0.68, "conduction": 3.01}}}, "lowest held charges as the Fermi level rises through the gap of 4H-SiC": {"HSE06": ["+2", "0"], "HISS": ["+2", "0"], "TASK": ["+2", "0"], "r²SCAN": ["+2", "0"]}, "charge_transition_levels": [{"charges": "+2/+1", "eV": {"HSE06": 1.26, "HISS": 1.58, "TASK": 0.6, "r²SCAN": 0.74}, "against 4H-SiC": {"in the gap": ["HSE06", "HISS", "TASK", "r²SCAN"]}, "in_HSE06": {"both_charges_can_be_the_lowest": false, "mass_weighted_distortion_angstrom_root_u": 11.1, "note": "The two charges differ in their bonds, so the distortion and any relaxation energy include that rebonding, which may have a barrier.", "from the edges of 4H-SiC, eV": {"over_valence": 1.26, "under_conduction": 1.88}, "from the edges of amorphous SiO₂, eV": {"over_valence": 3.39, "under_conduction": 4.08}, "at the fixed atoms of charge +2": {"vertical_level_eV": 2.27, "relaxation_energy_eV": 1.02}, "eV in a cell of twice the area": 1.21}}, {"charges": "+2/0", "eV": {"HSE06": 0.77, "HISS": 1.07, "TASK": 0.23, "r²SCAN": 0.36}, "against 4H-SiC": {"in the gap": ["HSE06", "HISS", "TASK", "r²SCAN"]}, "in_HSE06": {"both_charges_can_be_the_lowest": true, "mass_weighted_distortion_angstrom_root_u": 11.1, "note": "The two charges differ in their bonds, so the distortion and any relaxation energy include that rebonding, which may have a barrier.", "from the edges of 4H-SiC, eV": {"over_valence": 0.77, "under_conduction": 2.36}, "from the edges of amorphous SiO₂, eV": {"over_valence": 2.91, "under_conduction": 4.56}, "eV in a cell of twice the area": 0.74}}, {"charges": "+1/0", "eV": {"HSE06": 0.29, "HISS": 0.55, "TASK": -0.13, "r²SCAN": -0.01}, "against 4H-SiC": {"in the gap": ["HSE06", "HISS"], "under the valence edge": ["TASK", "r²SCAN"]}, "in_HSE06": {"both_charges_can_be_the_lowest": false, "mass_weighted_distortion_angstrom_root_u": 2.5, "note": "The two charges differ in their bonds, so the distortion and any relaxation energy include that rebonding, which may have a barrier.", "from the edges of 4H-SiC, eV": {"over_valence": 0.29, "under_conduction": 2.85}, "from the edges of amorphous SiO₂, eV": {"over_valence": 2.42, "under_conduction": 5.05}, "at the fixed atoms of charge +1": {"vertical_level_eV": 1.6, "relaxation_energy_eV": 1.31}, "eV in a cell of twice the area": 0.26}}, {"charges": "0/−1", "eV": {"HSE06": 4.46, "HISS": 4.91, "TASK": 4.06, "r²SCAN": 3.88}, "against 4H-SiC": {"over the conduction edge": ["HSE06", "HISS", "TASK", "r²SCAN"]}, "in_HSE06": {"both_charges_can_be_the_lowest": false, "mass_weighted_distortion_angstrom_root_u": 13.5, "note": "The two charges differ in their bonds, so the distortion and any relaxation energy include that rebonding, which may have a barrier.", "from the edges of 4H-SiC, eV": {"over_valence": 4.46, "under_conduction": -1.32}, "from the edges of amorphous SiO₂, eV": {"over_valence": 6.59, "under_conduction": 0.88}, "at the fixed atoms of charge −1": {"vertical_level_eV": 1.42, "relaxation_energy_eV": 3.04}, "eV in a cell of twice the area": 4.5}}, {"charges": "0/−2", "eV": {"HSE06": 4.14, "HISS": 4.6, "TASK": 3.79, "r²SCAN": 3.61}, "against 4H-SiC": {"over the conduction edge": ["HSE06", "HISS", "TASK", "r²SCAN"]}, "in_HSE06": {"both_charges_can_be_the_lowest": true, "mass_weighted_distortion_angstrom_root_u": 13.9, "note": "The two charges differ in their bonds, so the distortion and any relaxation energy include that rebonding, which may have a barrier.", "from the edges of 4H-SiC, eV": {"over_valence": 4.14, "under_conduction": -1.01}, "from the edges of amorphous SiO₂, eV": {"over_valence": 6.28, "under_conduction": 1.2}, "eV in a cell of twice the area": 4.14}}, {"charges": "−1/−2", "eV": {"HSE06": 3.82, "HISS": 4.3, "TASK": 3.52, "r²SCAN": 3.34}, "against 4H-SiC": {"over the conduction edge": ["HSE06", "HISS", "TASK", "r²SCAN"]}, "in_HSE06": {"both_charges_can_be_the_lowest": false, "mass_weighted_distortion_angstrom_root_u": 1.5, "from the edges of 4H-SiC, eV": {"over_valence": 3.82, "under_conduction": -0.69}, "from the edges of amorphous SiO₂, eV": {"over_valence": 5.96, "under_conduction": 1.52}, "at the fixed atoms of charge −2": {"vertical_level_eV": 3.0, "relaxation_energy_eV": 0.82}, "eV in a cell of twice the area": 3.78}}], "U = E(q+1) + E(q−1) − 2E(q), in eV, by q": {"+1": {"HSE06": -0.97, "HISS": -1.02, "TASK": -0.73, "r²SCAN": -0.76}, "0": {"HSE06": 4.17, "HISS": 4.35, "TASK": 4.19, "r²SCAN": 3.9}, "−1": {"HSE06": -0.64, "HISS": -0.6, "TASK": -0.54, "r²SCAN": -0.55}}, "charge_states": [{"charge": "+2", "formation_energy_eV": {"HSE06": 1.45, "HISS": 0.96, "r²SCAN": 2.31}, "in_HSE06": {"net_spin_moment_mu_B": 0, "atoms": [{"atom": "C248", "bonds_angstrom": {"H164": 1.088, "O200": 1.406, "C10": 1.573, "Si180": 1.816}, "bond_angles_degrees": [105.1, 108.3, 108.9, 109.2, 111.1, 114.0], "iao_charge": -0.24}, {"atom": "Si9", "bonds_angstrom": {"C28": 1.796, "C16": 1.831, "C10": 1.832}, "bond_angles_degrees": [116.0, 117.4, 118.6], "iao_charge": 1.2, "iao_charge_in_the_clean_stack": 0.91}, {"atom": "H164", "bonds_angstrom": {"C248": 1.088}, "iao_charge": 0.2, "iao_charge_in_the_clean_stack": -0.12}, {"atom": "C10", "bonds_angstrom": {"C248": 1.573, "Si9": 1.832, "Si3": 1.883, "Si23": 2.003}, "bond_angles_degrees": [98.5, 100.6, 102.1, 107.0, 116.4, 133.1], "iao_charge": -0.82, "iao_charge_in_the_clean_stack": -1.16}, {"atom": "Si180", "bonds_angstrom": {"O239": 1.601, "O226": 1.604, "O232": 1.776, "C248": 1.816}, "bond_angles_degrees": [102.9, 103.3, 105.1, 114.8, 115.1, 115.8], "iao_charge": 1.64, "iao_charge_in_the_clean_stack": 1.65}, {"atom": "O200", "bonds_angstrom": {"C248": 1.406, "Si166": 1.654}, "bond_angles_degrees": [130.8], "iao_charge": -0.63, "iao_charge_in_the_clean_stack": -0.9}], "new_bonds_angstrom": {"C10–C248": 1.57, "H164–C248": 1.09, "Si180–O232": 1.78, "Si180–C248": 1.82, "O200–C248": 1.41}, "broken_bonds_angstrom": {"Si9–H164": 3.27, "C10–Si180": 2.8, "Si180–O200": 2.71}, "largest_move_of_a_host_atom_angstrom": {"within 5 Å": 2.77, "beyond": 0.2}, "localised_orbitals": [{"eV": 2.03, "spin": "both", "filling": 0.0, "share_on_the_near_atoms": 0.61, "largest_shares": {"Si9": 0.38, "C28": 0.06}}], "included_correction_for_periodic_images_eV": 0.48, "near_atoms_angstrom": {"O200": [0.22, 0.13, -0.08], "C248": [-0.14, 1.41, 0.38], "Si166": [1.63, -0.73, 0.08], "H164": [-1.08, 1.64, -0.11], "Si9": [-0.17, -0.45, 2.23], "C10": [-0.39, 1.34, 1.93], "O208": [1.24, -1.98, -0.86], "O224": [-2.47, -0.81, -0.63], "C16": [1.49, -1.16, 1.94], "Si180": [1.08, 2.7, -0.03], "O193": [2.89, -0.01, -0.65], "O195": [-1.21, -0.47, -2.93], "Si173": [-2.04, -1.5, -2.03], "Si178": [0.12, -3.15, -0.8], "O239": [2.44, 2.11, 0.59], "O222": [-2.94, 1.36, 0.77], "O214": [-0.57, -3.22, 0.69], "Si3": [-2.15, 2.0, 2.07], "O232": [1.16, 3.13, -1.75], "C28": [-1.19, -1.16, 3.53], "Si23": [0.61, 2.04, 3.52], "O226": [0.52, 4.03, 0.66]}}, "change of HSE06's formation energy in a cell of twice the area, eV": 0.01, "higher_forms_without_the_electronic_search": {"r²SCAN": [{"eV_higher": 0.76, "net_spin_moment_mu_B": 0, "new_bonds_angstrom": {"C10–C248": 1.42, "Si180–O232": 1.74, "Si180–C248": 1.82, "O200–C248": 1.31}, "broken_bonds_angstrom": {"C10–Si180": 2.89, "Si180–O200": 2.55}}, {"eV_higher": 0.86, "net_spin_moment_mu_B": 0, "new_bonds_angstrom": {"H164–C248": 1.08, "Si166–C248": 1.92, "O200–C248": 1.25}, "broken_bonds_angstrom": {"Si9–H164": 3.97, "Si166–O200": 2.92}}, {"eV_higher": 1.13, "net_spin_moment_mu_B": 0, "new_bonds_angstrom": {"C10–C248": 1.42, "Si166–C248": 1.99, "Si180–O232": 1.71, "O200–C248": 1.34}, "broken_bonds_angstrom": {"C10–Si180": 3.07, "Si166–O200": 2.8}}, {"eV_higher": 1.3, "net_spin_moment_mu_B": 0, "new_bonds_angstrom": {"Si9–C248": 2.01, "H164–C248": 1.07, "Si166–O247": 1.82, "O200–C248": 1.27}, "broken_bonds_angstrom": {"Si9–H164": 2.83, "Si166–O200": 3.18}}, {"eV_higher": 1.66, "net_spin_moment_mu_B": 0, "new_bonds_angstrom": {"Si166–C248": 2.05, "Si180–C248": 1.91, "O200–C248": 1.17}, "broken_bonds_angstrom": {"Si166–O200": 2.88, "Si180–O200": 2.81}}, {"eV_higher": 1.72, "net_spin_moment_mu_B": 0, "new_bonds_angstrom": {"Si166–O247": 1.84, "Si180–C248": 1.9, "O200–C248": 1.12}, "broken_bonds_angstrom": {"Si166–O200": 3.1, "Si180–O200": 2.92}}]}}, {"charge": "+1", "formation_energy_eV": {"HSE06": 2.71, "HISS": 2.54, "r²SCAN": 3.05}, "in_HSE06": {"net_spin_moment_mu_B": 1, "atoms": [{"atom": "C248", "bonds_angstrom": {"H164": 1.072, "O200": 1.307, "Si166": 1.875}, "bond_angles_degrees": [111.4, 113.8, 128.7], "iao_charge": -0.22}, {"atom": "Si9", "bonds_angstrom": {"C10": 1.838, "C28": 1.851, "C16": 1.854}, "bond_angles_degrees": [110.7, 114.2, 119.0], "iao_charge": 1.04, "iao_charge_in_the_clean_stack": 0.91}, {"atom": "H164", "bonds_angstrom": {"C248": 1.072}, "iao_charge": 0.19, "iao_charge_in_the_clean_stack": -0.12}, {"atom": "Si166", "bonds_angstrom": {"O208": 1.62, "O193": 1.627, "C248": 1.875, "C16": 1.919}, "bond_angles_degrees": [93.2, 105.7, 107.5, 108.8, 109.1, 127.3], "iao_charge": 1.49, "iao_charge_in_the_clean_stack": 1.65}, {"atom": "O200", "bonds_angstrom": {"C248": 1.307, "Si180": 1.65}, "bond_angles_degrees": [109.0], "iao_charge": -0.48, "iao_charge_in_the_clean_stack": -0.9}], "new_bonds_angstrom": {"H164–C248": 1.07, "Si166–C248": 1.88, "O200–C248": 1.31}, "broken_bonds_angstrom": {"Si9–H164": 3.2, "Si166–O200": 2.88}, "largest_move_of_a_host_atom_angstrom": {"within 5 Å": 2.14, "beyond": 0.13}, "hirshfeld_spins": {"C248": 0.34, "Si9": 0.18, "O200": 0.13, "Si166": 0.06}, "hyperfine_couplings_MHz": [{"atom": "C248", "isotope": "C-13", "isotropic": 23.0, "principal_values": [-17.5, -16.1, 102.5]}, {"atom": "Si9", "isotope": "Si-29", "isotropic": -35.4, "principal_values": [-83.8, -12.4, -10.1]}, {"atom": "O200", "isotope": "O-17", "isotropic": -16.9, "principal_values": [-61.9, 5.4, 5.8]}, {"atom": "Si166", "isotope": "Si-29", "isotropic": -55.4, "principal_values": [-61.2, -52.8, -52.1]}], "localised_orbitals": [{"eV": 1.25, "spin": "down", "filling": 0.0, "share_on_the_near_atoms": 0.81, "largest_shares": {"Si9": 0.24, "C248": 0.24, "O200": 0.09, "C10": 0.05}}, {"eV": 2.7, "spin": "up", "filling": 0.0, "share_on_the_near_atoms": 0.65, "largest_shares": {"Si9": 0.29, "C248": 0.17, "C28": 0.07, "O200": 0.06}}], "included_correction_for_periodic_images_eV": 0.09, "near_atoms_angstrom": {"C248": [0.14, 0.19, -0.37], "H164": [-0.51, -0.35, -1.02], "O200": [-0.05, 1.48, -0.48], "Si166": [1.71, -0.73, 0.08], "Si9": [-0.13, -0.38, 2.15], "Si180": [0.66, 2.24, 0.8], "O208": [1.3, -2.03, -0.8], "C10": [-0.26, 1.45, 2.18], "C16": [1.54, -1.16, 1.94], "O224": [-2.58, -0.98, -0.72], "O239": [2.21, 1.83, 0.88], "O193": [2.97, -0.01, -0.66], "O222": [-2.72, 1.24, 0.77], "Si178": [0.19, -3.21, -0.8], "O195": [-1.35, -0.6, -3.04], "O214": [-0.57, -3.26, 0.68], "Si173": [-2.11, -1.67, -2.11], "C28": [-1.15, -1.13, 3.5]}}, "change of HSE06's formation energy in a cell of twice the area, eV": -0.04, "higher_forms_without_the_electronic_search": {"r²SCAN": [{"eV_higher": 0.39, "net_spin_moment_mu_B": 1, "new_bonds_angstrom": {"C10–C248": 1.6, "H164–C248": 1.09, "Si180–O232": 1.79, "Si180–C248": 1.8, "O200–C248": 1.42}, "broken_bonds_angstrom": {"Si9–H164": 3.22, "C10–Si180": 2.79, "Si180–O200": 2.6}}, {"eV_higher": 0.57, "net_spin_moment_mu_B": 1, "new_bonds_angstrom": {"C10–C248": 1.5, "Si180–O232": 1.78, "Si180–C248": 1.77, "O200–C248": 1.38}, "broken_bonds_angstrom": {"C10–Si180": 2.85, "Si180–O200": 2.57}}, {"eV_higher": 0.76, "net_spin_moment_mu_B": 1, "new_bonds_angstrom": {"Si9–C248": 1.86, "H164–C248": 1.05, "O200–C248": 1.46}, "broken_bonds_angstrom": {"Si9–H164": 2.76}}, {"eV_higher": 0.88, "net_spin_moment_mu_B": 1, "new_bonds_angstrom": {"Si166–C248": 2.06, "Si180–C248": 1.91, "O200–C248": 1.17}, "broken_bonds_angstrom": {"Si166–O200": 2.9, "Si180–O200": 2.8}}, {"eV_higher": 1.18, "net_spin_moment_mu_B": 1, "new_bonds_angstrom": {"Si180–C248": 1.86, "O200–C248": 1.21}, "broken_bonds_angstrom": {"Si180–O200": 2.64}}, {"eV_higher": 1.33, "net_spin_moment_mu_B": 1, "new_bonds_angstrom": {"Si3–C248": 1.98, "Si165–C248": 1.95, "O222–C248": 1.19}, "broken_bonds_angstrom": {"Si3–O222": 2.77, "Si165–O222": 2.65}}, {"eV_higher": 1.45, "net_spin_moment_mu_B": 1, "new_bonds_angstrom": {"Si180–C248": 1.82, "O226–C248": 1.33, "O232–C248": 1.55}, "broken_bonds_angstrom": {"Si180–O226": 2.61}}]}}, {"charge": "0", "formation_energy_eV": {"HSE06": 2.99, "HISS": 3.09, "r²SCAN": 3.03}, "in_HSE06": {"net_spin_moment_mu_B": 0, "atoms": [{"atom": "C248", "bonds_angstrom": {"H164": 1.071, "O200": 1.414, "Si166": 1.863, "Si9": 1.99}, "bond_angles_degrees": [87.7, 106.6, 107.5, 116.1, 118.6, 119.4], "iao_charge": -0.46}, {"atom": "Si9", "bonds_angstrom": {"C10": 1.862, "C16": 1.908, "C28": 1.941, "C248": 1.99}, "bond_angles_degrees": [88.5, 90.5, 104.5, 106.6, 118.4, 149.3], "iao_charge": 0.96, "iao_charge_in_the_clean_stack": 0.91}, {"atom": "H164", "bonds_angstrom": {"C248": 1.071}, "iao_charge": 0.17, "iao_charge_in_the_clean_stack": -0.12}, {"atom": "Si166", "bonds_angstrom": {"O208": 1.631, "O193": 1.638, "C248": 1.863, "C16": 1.935}, "bond_angles_degrees": [93.6, 98.0, 105.2, 110.9, 119.3, 126.4], "iao_charge": 1.49, "iao_charge_in_the_clean_stack": 1.65}, {"atom": "O200", "bonds_angstrom": {"C248": 1.414, "Si180": 1.62}, "bond_angles_degrees": [105.1], "iao_charge": -0.61, "iao_charge_in_the_clean_stack": -0.9}], "new_bonds_angstrom": {"Si9–C248": 1.99, "H164–C248": 1.07, "Si166–C248": 1.86, "O200–C248": 1.41}, "broken_bonds_angstrom": {"Si9–H164": 2.68, "Si166–O200": 2.83}, "largest_move_of_a_host_atom_angstrom": {"within 5 Å": 1.74, "beyond": 0.11}, "included_correction_for_periodic_images_eV": 0.0, "near_atoms_angstrom": {"C248": [0.0, 0.0, 0.0], "H164": [-0.57, -0.59, -0.69], "O200": [-0.12, 1.35, -0.4], "Si166": [1.7, -0.76, 0.07], "Si9": [-0.15, -0.35, 1.95], "Si180": [0.61, 2.2, 0.76], "O208": [1.39, -2.09, -0.83], "C10": [-0.25, 1.49, 2.22], "C16": [1.57, -1.17, 1.96], "O224": [-2.67, -0.97, -0.77], "O239": [2.19, 1.84, 0.87], "O193": [2.94, -0.01, -0.68], "O222": [-2.74, 1.25, 0.78], "Si178": [0.22, -3.21, -0.81], "O214": [-0.55, -3.27, 0.66], "O195": [-1.35, -0.57, -3.05], "Si173": [-2.09, -1.65, -2.12], "C28": [-1.14, -1.11, 3.44]}}, "change of HSE06's formation energy in a cell of twice the area, eV": -0.06, "higher_forms_without_the_electronic_search": {"r²SCAN": [{"eV_higher": 0.63, "net_spin_moment_mu_B": 0, "new_bonds_angstrom": {"Si9–C248": 2.06, "H164–C248": 1.09, "Si165–C248": 1.84, "O224–C248": 1.45}, "broken_bonds_angstrom": {"Si9–H164": 2.54, "Si165–O224": 2.56}}, {"eV_higher": 1.14, "net_spin_moment_mu_B": 0, "new_bonds_angstrom": {"Si166–C248": 1.95, "Si180–C248": 1.85, "O200–C248": 1.2}, "broken_bonds_angstrom": {"Si166–O200": 2.74, "Si180–O200": 2.83}}, {"eV_higher": 1.49, "net_spin_moment_mu_B": 0, "new_bonds_angstrom": {"Si3–C248": 1.9, "Si165–C248": 1.88, "O222–C248": 1.23}, "broken_bonds_angstrom": {"Si3–O222": 2.64, "Si165–O222": 2.67}}, {"eV_higher": 2.39, "net_spin_moment_mu_B": 0, "new_bonds_angstrom": {"Si180–C248": 1.89, "Si190–C248": 2.16, "O200–C248": 1.29}, "broken_bonds_angstrom": {"Si180–O200": 2.52}}, {"eV_higher": 2.93, "net_spin_moment_mu_B": 0, "new_bonds_angstrom": {"C10–C248": 1.55, "Si180–O232": 1.85, "Si180–C248": 1.72, "O200–C248": 1.47}, "broken_bonds_angstrom": {"C10–Si180": 2.78, "Si180–O200": 2.55}}]}}, {"charge": "−1", "formation_energy_eV": {"HSE06": 7.45, "HISS": 8.0, "r²SCAN": 6.92}, "in_HSE06": {"net_spin_moment_mu_B": 1, "atoms": [{"atom": "C248", "bonds_angstrom": {"O222": 1.336, "Si3": 1.81, "Si165": 1.828}, "bond_angles_degrees": [101.6, 124.2, 128.8], "iao_charge": -0.45}, {"atom": "Si3", "bonds_angstrom": {"C248": 1.81, "C22": 1.861, "C10": 1.865, "C4": 1.899}, "bond_angles_degrees": [95.0, 108.4, 108.9, 110.9, 113.7, 118.3], "iao_charge": 1.04, "iao_charge_in_the_clean_stack": 1.29}, {"atom": "O222", "bonds_angstrom": {"C248": 1.336, "Si180": 1.929}, "bond_angles_degrees": [119.5], "iao_charge": -0.54, "iao_charge_in_the_clean_stack": -0.89}, {"atom": "Si165", "bonds_angstrom": {"O224": 1.609, "O192": 1.662, "C248": 1.828, "C8": 1.967}, "bond_angles_degrees": [104.6, 107.1, 110.6, 110.8, 111.5, 111.9], "iao_charge": 1.45, "iao_charge_in_the_clean_stack": 1.65}], "new_bonds_angstrom": {"Si3–C248": 1.81, "Si165–C248": 1.83, "Si180–O222": 1.93, "O222–C248": 1.34}, "broken_bonds_angstrom": {"Si3–O222": 2.46, "Si165–O222": 2.86}, "largest_move_of_a_host_atom_angstrom": {"within 5 Å": 1.76, "beyond": 0.26}, "hirshfeld_spins": {"C248": 0.44, "O222": 0.22, "Si165": 0.09}, "hyperfine_couplings_MHz": [{"atom": "C248", "isotope": "C-13", "isotropic": 63.4, "principal_values": [12.0, 12.6, 165.5]}, {"atom": "O222", "isotope": "O-17", "isotropic": -36.2, "principal_values": [-113.6, 1.6, 3.5]}, {"atom": "Si3", "isotope": "Si-29", "isotropic": 34.5, "principal_values": [31.9, 34.4, 37.2]}, {"atom": "Si165", "isotope": "Si-29", "isotropic": 21.3, "principal_values": [9.2, 25.6, 29.0]}], "localised_orbitals": [{"eV": 0.48, "spin": "up", "filling": 1.0, "share_on_the_near_atoms": 0.84, "largest_shares": {"O222": 0.32, "C248": 0.21, "Si3": 0.09, "Si165": 0.06}}, {"eV": 0.69, "spin": "down", "filling": 1.0, "share_on_the_near_atoms": 0.87, "largest_shares": {"O222": 0.35, "C248": 0.22, "Si3": 0.09, "Si165": 0.06}}, {"eV": 1.94, "spin": "up", "filling": 1.0, "share_on_the_near_atoms": 0.92, "largest_shares": {"C248": 0.45, "O222": 0.22}}, {"eV": 4.32, "spin": "down", "filling": 0.0, "share_on_the_near_atoms": 0.57, "largest_shares": {"C248": 0.24, "O222": 0.1, "Si165": 0.04, "Si3": 0.04}}], "included_correction_for_periodic_images_eV": 0.13, "near_atoms_angstrom": {"O200": [0.57, 0.6, -0.35], "H164": [-1.05, -0.95, 0.97], "Si166": [1.66, -0.54, 0.02], "Si180": [0.38, 1.95, 0.61], "Si9": [-0.29, -0.47, 2.13], "O222": [-1.38, 1.83, -0.18], "O208": [1.17, -1.86, -0.8], "C10": [-0.29, 1.38, 2.25], "C16": [1.5, -1.11, 1.91], "C248": [-2.39, 1.34, 0.54], "O239": [2.1, 1.86, 0.92], "O224": [-2.66, -1.17, -0.79], "O193": [3.04, -0.02, -0.69], "Si178": [0.21, -3.16, -0.83], "O195": [-1.33, -0.58, -3.04], "Si165": [-3.38, -0.18, 0.25], "Si173": [-2.05, -1.72, -2.16], "O214": [-0.57, -3.41, 0.6], "Si3": [-2.04, 2.02, 2.18], "C8": [-3.79, -1.11, 1.93], "O192": [-4.83, 0.2, -0.47], "C4": [-2.06, 3.91, 2.06], "C22": [-2.98, 1.35, 3.64]}}, "change of HSE06's formation energy in a cell of twice the area, eV": -0.02, "higher_forms_without_the_electronic_search": {"r²SCAN": [{"eV_higher": 0.06, "net_spin_moment_mu_B": 1, "new_bonds_angstrom": {"Si3–C248": 1.82, "Si165–C248": 1.83, "Si182–O222": 1.92, "O222–C248": 1.33}, "broken_bonds_angstrom": {"Si3–O222": 2.6, "Si165–O222": 2.78}}, {"eV_higher": 0.24, "net_spin_moment_mu_B": 1, "new_bonds_angstrom": {"Si166–C248": 1.86, "Si180–C248": 1.81, "O200–C248": 1.26}, "broken_bonds_angstrom": {"Si166–O200": 2.73, "Si180–O200": 2.83}}, {"eV_higher": 1.17, "net_spin_moment_mu_B": 1, "new_bonds_angstrom": {"Si3–C248": 2.06, "Si180–C248": 1.77, "O226–C248": 1.43}, "broken_bonds_angstrom": {"Si180–O226": 2.51}}, {"eV_higher": 1.44, "net_spin_moment_mu_B": 1, "new_bonds_angstrom": {"Si3–C248": 1.82, "Si180–C248": 2.14, "O222–C248": 1.36}, "broken_bonds_angstrom": {"Si3–O222": 2.84}}]}}, {"charge": "−2", "formation_energy_eV": {"HSE06": 11.27, "HISS": 12.3, "r²SCAN": 10.25}, "in_HSE06": {"net_spin_moment_mu_B": 0, "atoms": [{"atom": "C248", "bonds_angstrom": {"O222": 1.447, "Si3": 1.753, "Si165": 1.757}, "bond_angles_degrees": [94.5, 123.0, 135.4], "iao_charge": -0.76}, {"atom": "Si3", "bonds_angstrom": {"C248": 1.753, "C10": 1.88, "C22": 1.882, "C4": 1.92}, "bond_angles_degrees": [98.6, 107.2, 108.7, 109.0, 111.7, 120.5], "iao_charge": 1.06, "iao_charge_in_the_clean_stack": 1.29}, {"atom": "O222", "bonds_angstrom": {"C248": 1.447, "Si180": 1.762}, "bond_angles_degrees": [120.4], "iao_charge": -0.67, "iao_charge_in_the_clean_stack": -0.89}, {"atom": "Si165", "bonds_angstrom": {"O224": 1.629, "O192": 1.69, "C248": 1.757, "C8": 2.014}, "bond_angles_degrees": [100.8, 103.1, 107.8, 112.3, 114.3, 116.8], "iao_charge": 1.4, "iao_charge_in_the_clean_stack": 1.65}], "new_bonds_angstrom": {"Si3–C248": 1.75, "Si165–C248": 1.76, "Si180–O222": 1.76, "O222–C248": 1.45}, "broken_bonds_angstrom": {"Si3–O222": 2.36, "Si165–O222": 2.97}, "largest_move_of_a_host_atom_angstrom": {"within 5 Å": 1.85, "beyond": 0.28}, "localised_orbitals": [{"eV": 1.4, "spin": "both", "filling": 1.0, "share_on_the_near_atoms": 0.89, "largest_shares": {"O222": 0.39, "C248": 0.22, "Si3": 0.09}}, {"eV": 3.33, "spin": "both", "filling": 1.0, "share_on_the_near_atoms": 0.9, "largest_shares": {"C248": 0.47, "O222": 0.14}}], "included_correction_for_periodic_images_eV": 0.49, "near_atoms_angstrom": {"O200": [0.54, 0.57, -0.34], "H164": [-1.01, -1.03, 0.97], "Si166": [1.66, -0.52, 0.04], "Si180": [0.3, 1.95, 0.59], "Si9": [-0.3, -0.46, 2.11], "O208": [1.19, -1.86, -0.78], "O222": [-1.31, 2.05, -0.11], "C10": [-0.28, 1.38, 2.26], "C16": [1.51, -1.1, 1.92], "C248": [-2.43, 1.38, 0.53], "O239": [2.09, 1.82, 0.91], "O224": [-2.66, -1.17, -0.8], "O193": [3.04, -0.03, -0.7], "Si178": [0.22, -3.15, -0.82], "Si165": [-3.32, -0.11, 0.25], "O195": [-1.34, -0.58, -3.06], "Si173": [-2.05, -1.71, -2.14], "O214": [-0.57, -3.43, 0.6], "Si3": [-2.06, 1.99, 2.13], "C8": [-3.79, -1.11, 1.93], "O192": [-4.82, 0.17, -0.47], "C4": [-2.05, 3.91, 2.07], "C22": [-2.98, 1.35, 3.63]}}, "change of HSE06's formation energy in a cell of twice the area, eV": -0.06, "higher_forms_without_the_electronic_search": {"HSE06": [{"eV_higher": 0.09, "net_spin_moment_mu_B": 0, "new_bonds_angstrom": {"Si3–C248": 1.77, "Si165–C248": 1.76, "Si174–O222": 2.01, "Si182–O222": 1.84, "O222–C248": 1.43}, "broken_bonds_angstrom": {"Si3–O222": 2.63, "Si165–O222": 2.87}}], "r²SCAN": [{"eV_higher": 0.11, "net_spin_moment_mu_B": 0, "new_bonds_angstrom": {"Si3–C248": 1.77, "Si165–C248": 1.77, "Si174–O222": 1.98, "Si182–O222": 1.86, "O222–C248": 1.44}, "broken_bonds_angstrom": {"Si3–O222": 2.63, "Si165–O222": 2.88}}, {"eV_higher": 1.38, "net_spin_moment_mu_B": 0, "new_bonds_angstrom": {"Si3–C248": 1.75, "Si182–C248": 1.92, "O222–C248": 1.43}, "broken_bonds_angstrom": {"Si3–O222": 2.79}}, {"eV_higher": 1.43, "net_spin_moment_mu_B": 0, "new_bonds_angstrom": {"Si3–C248": 1.9, "Si180–C248": 1.78, "O226–C248": 1.59}, "broken_bonds_angstrom": {"Si3–C22": 2.84, "Si180–O226": 2.35}}]}}], "to_add_to_HSE06's_formation_energies_eV": {"with C from 4H-SiC that is in equilibrium with the element Si": 0.55}, "agreement_of_the_functionals": {"formation_energies_of_one_sign": "5 of 5"}, "run_times": ["r²SCAN relaxation in our DFT code, 46 runs (247 to 248 atoms): 31 to 754 s each on 16 vCPUs (AMD EPYC, AMD EPYC 9755, Intel Xeon, Intel Xeon 6975P-C, Intel Xeon Platinum 8488C).", "search of the defect's forms with the learned potential PET-MAD, 2 runs (248 atoms): 475 to 856 s each on 16 vCPUs (AMD EPYC).", "r²SCAN single point with a search for lower states in our DFT code, 9 runs (247 to 248 atoms): 76 to 245 s each on 16 vCPUs (AMD EPYC, AMD EPYC 9755, Intel Xeon).", "r²SCAN rough single points on the proposed forms in our DFT code, 8 runs (248 atoms): 37 to 139 s each on 16 vCPUs (AMD EPYC 9755, Intel Xeon, Intel Xeon 6975P-C, Intel Xeon Platinum 8488C).", "relaxations with a learned potential, and not DFT, 10 runs (248 atoms): 8 to 19 s each on one shared H100.", "HSE06 relaxation in our DFT code, 7 runs (247 to 248 atoms): 183 to 2,766 s each on 16 vCPUs (AMD EPYC, Intel Xeon).", "HSE06 single point with a search for lower states in our DFT code (247 atoms): 29 s on one H200.", "HSE06 single point with a search for lower states in our DFT code, 9 runs (248 atoms): 26 to 34 s each on one H100.", "HISS single point with a search for lower states in our DFT code, 5 runs (248 atoms): 41 to 43 s each on one H100.", "HISS single point with a search for lower states in our DFT code (247 atoms): 47 s on one H200.", "TASK single point with a search for lower states in our DFT code, 5 runs (248 atoms): 10 to 18 s each on one H100.", "TASK single point with a search for lower states in our DFT code (247 atoms): 69 s on 16 vCPUs (AMD EPYC).", "r²SCAN relaxation in our DFT code (247 atoms): 13 s on one H100.", "HSE06 relaxation in our DFT code (494 atoms): 749 s on 32 vCPUs (AMD EPYC).", "HSE06 relaxation in our DFT code, 5 runs (495 atoms): 28 to 68 s each on one H100."]}